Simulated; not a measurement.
{"material": "amorphous Sr₀.₆Si₀.₄O₁.₄ on Si", "family": "amorphous insulators on silicon, germanium and other cubic channels", "design": {"channel": "Si", "host": "Sr", "guest": "Si", "share": 0.4, "nitrogen": 0}, "what": "one periodic stack of amorphous Sr₀.₆Si₀.₄O₁.₄ and Si(001), with two interfaces", "formula": "Sr30O86Si108", "method": "A stack is periodic, with two abrupt interfaces on Si(001), and has no native oxide, interlayer, hydrogen or fixed charge. The insulator has just enough extra anions to take the electrons of the faces' cut bonds. The insulator was melted and quenched between the faces by the learned potential PET-MAD, with every mass set to 25 u, under restraints that keep the channel whole, its back bonds free of anions, the anions apart and the film unpolarised. Then r²SCAN relaxed it for up to about eight steps at one k-point, with the channel's inner planes held, and lined up the two sides by the potentials at their atoms. The insulator's edges are medians over 6 cells of the glass alone, which PET-MAD quenched and r²SCAN relaxed. They are from PBE0 with 1/ε∞ of exact exchange, in one snapshot of PET-MAD's zero-point and 300 K vibrations. The channel's edges are HSE06's at r²SCAN's lattice, with the valence edge raised as spin–orbit coupling raises r²SCAN's. The code is our DFT code, but for the channel's lattice and spin–orbit shift and the glass's ε∞, which are VASP's.", "check_against_measurements": {"summary": "This method failed its check, against internal photoemission from one group on 12 channels and photoemission from seven groups on silicon. Between channels, a change in the insulator's conduction edge over the channel's valence edge was 0.68 eV off (root mean square), where 0.5 was allowed and predicting no change gives 0.70. A change of insulator was 0.69 eV off for electrons, against 0.64, and 0.87 for holes, against 0.92. Without silica, both were about twice as far off as predicting no change. Against internal photoemission, the conduction edges of insulators other than silica lay 0.5 eV too low on silicon, on average, and 0.5 eV too high on germanium. Barriers for holes were 0.7 eV too high on average, and Al₂O₃'s and HfO₂'s on silicon 0.9 to 2.3 eV too high. Nine of the alloy channels weren't compared, SiGe among them. The channel's gap, which the barrier for electrons subtracts, is unchecked, as are the density, the permittivity and the bonds.", "properties": {}}, "caveats": ["The potential feels no long-range field, and it sets where the ions near the interface end up, and so the interface's dipole. Melting eight pairs again in r²SCAN moved their mean barriers by up to 0.7 eV, and the standard errors leave that out.", "A stack has a gap if r²SCAN gives it over 0.3 eV at its one k-point. The others are averaged in, and the mean is unsound if they are the majority.", "By our own rule, a cell is partly crystallised if its cations' strongest Bragg peak is over half a perfect crystal's. Glassy ones have 0.15 to 0.4 of it, and some lie between.", "The hybrid's gaps of these glasses can miss those of real films by about 2 eV either way. Silica's is 9.9 eV against a measured 8.9 (Afanas'ev and Stesmans, 2000)."], "this_stack": {"electron_barrier_ev": 2.261, "hole_barrier_ev": 2.989, "r2scan_gap_at_one_k_point_ev": 1.056}, "mean_of_all_stacks": {"electron_barrier_ev": 1.841, "hole_barrier_ev": 3.411, "percent_with_a_gap": 100.0}, "partly_crystallised": false, "strongest_bragg_peak_of_the_cations": 0.224, "mean_atom_of_the_channel_faces": {"bonds_to_insulator_anions": 2.062, "bonds_to_insulator_cations": 0.0, "bonds_along_the_face": 0.0, "share_with_under_four_bonds": 0.0}, "largest_force_left_ev_angstrom": 0.127, "quench_ps": 13.8, "structure_from_learned_potential": {"lattice_angstrom": [[10.88, 0.0, 0.0], [0.0, 10.88, 0.0], [0.0, 0.0, 34.432]], "sites_fractional": [["Si", 0.0209, 0.0277, 0.3912], ["Si", 0.238, 0.219, 0.3971], ["Si", 0.0444, 0.5042, 0.3981], ["Si", 0.2092, 0.7325, 0.4057], ["Si", 0.5029, 0.0107, 0.3934], ["Si", 0.7128, 0.2198, 0.3955], ["Si", 0.5296, 0.5288, 0.4014], ["Si", 0.7525, 0.724, 0.399], ["Si", 0.1363, 0.3651, 0.356], ["Si", 0.3727, 0.1212, 0.3533], ["Si", 0.1318, 0.8741, 0.3569], ["Si", 0.3802, 0.6349, 0.3607], ["Si", 0.6221, 0.3786, 0.3581], ["Si", 0.8695, 0.1293, 0.3558], ["Si", 0.6309, 0.8675, 0.3602], ["Si", 0.8914, 0.6167, 0.3587], ["Si", 0.999, 0.2524, 0.3164], ["Si", 0.2494, 0.9966, 0.315], ["Si", 0.0018, 0.7512, 0.3172], ["Si", 0.2591, 0.5025, 0.3183], ["Si", 0.4992, 0.2538, 0.3165], ["Si", 0.7494, 0.9962, 0.3175], ["Si", 0.5024, 0.7497, 0.3179], ["Si", 0.7545, 0.4991, 0.318], ["Si", 0.125, 0.125, 0.2765], ["Si", 0.375, 0.375, 0.2765], ["Si", 0.125, 0.625, 0.2765], ["Si", 0.375, 0.875, 0.2765], ["Si", 0.625, 0.125, 0.2765], ["Si", 0.875, 0.375, 0.2765], ["Si", 0.625, 0.625, 0.2765], ["Si", 0.875, 0.875, 0.2765], ["Si", 0.0, 0.0, 0.237], ["Si", 0.25, 0.25, 0.237], ["Si", 0.0, 0.5, 0.237], ["Si", 0.25, 0.75, 0.237], ["Si", 0.5, 0.0, 0.237], ["Si", 0.75, 0.25, 0.237], ["Si", 0.5, 0.5, 0.237], ["Si", 0.75, 0.75, 0.237], ["Si", 0.125, 0.375, 0.1975], ["Si", 0.375, 0.125, 0.1975], ["Si", 0.125, 0.875, 0.1975], ["Si", 0.375, 0.625, 0.1975], ["Si", 0.625, 0.375, 0.1975], ["Si", 0.875, 0.125, 0.1975], ["Si", 0.625, 0.875, 0.1975], ["Si", 0.875, 0.625, 0.1975], ["Si", 0.0, 0.25, 0.158], ["Si", 0.25, 0.0, 0.158], ["Si", 0.0, 0.75, 0.158], ["Si", 0.25, 0.5, 0.158], ["Si", 0.5, 0.25, 0.158], ["Si", 0.75, 0.0, 0.158], ["Si", 0.5, 0.75, 0.158], ["Si", 0.75, 0.5, 0.158], ["Si", 0.125, 0.125, 0.1185], ["Si", 0.375, 0.375, 0.1185], ["Si", 0.125, 0.625, 0.1185], ["Si", 0.375, 0.875, 0.1185], ["Si", 0.625, 0.125, 0.1185], ["Si", 0.875, 0.375, 0.1185], ["Si", 0.625, 0.625, 0.1185], ["Si", 0.875, 0.875, 0.1185], ["Si", 0.996, 0.9998, 0.0785], ["Si", 0.2467, 0.2561, 0.0796], ["Si", 0.9963, 0.5031, 0.0771], ["Si", 0.2499, 0.7562, 0.0796], ["Si", 0.4959, 0.9986, 0.0788], ["Si", 0.7499, 0.2508, 0.0785], ["Si", 0.498, 0.5005, 0.0796], ["Si", 0.7527, 0.7494, 0.0768], ["Si", 0.1252, 0.3793, 0.0382], ["Si", 0.3677, 0.1292, 0.0413], ["Si", 0.1238, 0.8774, 0.0392], ["Si", 0.3785, 0.6332, 0.0415], ["Si", 0.621, 0.376, 0.0399], ["Si", 0.8699, 0.1226, 0.0379], ["Si", 0.6184, 0.8708, 0.0385], ["Si", 0.8798, 0.6291, 0.0336], ["Si", 0.0174, 0.2313, 0.0016], ["Si", 0.2259, 0.0264, 0.0012], ["Si", 0.0306, 0.7424, 0.9939], ["Si", 0.2379, 0.5304, 0.0034], ["Si", 0.5071, 0.2353, 0.0019], ["Si", 0.7158, 0.0192, 0.0001], ["Si", 0.5216, 0.7191, 0.9964], ["Si", 0.7301, 0.5105, 0.9997], ["O", 0.7009, 0.4429, 0.8577], ["Si", 0.7341, 0.4019, 0.5479], ["O", 0.0037, 0.4597, 0.4405], ["Si", 0.6917, 0.1604, 0.7626], ["O", 0.8291, 0.8625, 0.857], ["O", 0.3919, 0.4342, 0.5256], ["O", 0.0743, 0.7653, 0.4295], ["Si", 0.446, 0.5895, 0.6249], ["Sr", 0.5213, 0.6442, 0.5257], ["Si", 0.3918, 0.0281, 0.8553], ["O", 0.4593, 0.696, 0.5925], ["Sr", 0.2466, 0.4827, 0.8567], ["O", 0.7925, 0.7044, 0.6025], ["Sr", 0.1121, 0.1259, 0.5815], ["O", 0.7897, 0.4108, 0.5907], ["Sr", 0.1916, 0.1354, 0.9086], ["Si", 0.3687, 0.2017, 0.6256], ["Sr", 0.3071, 0.7446, 0.7157], ["Sr", 0.631, 0.5953, 0.9063], ["O", 0.2158, 0.8475, 0.7757], ["O", 0.7192, 0.7215, 0.6968], ["Sr", 0.5038, 0.3766, 0.6921], ["O", 0.1665, 0.3867, 0.7949], ["O", 0.505, 0.1914, 0.6452], ["Si", 0.8265, 0.3607, 0.7212], ["Si", 0.9058, 0.0095, 0.6475], ["Sr", 0.7967, 0.4628, 0.4612], ["O", 0.4663, 0.4591, 0.6014], ["O", 0.3967, 0.9865, 0.8081], ["O", 0.4687, 0.4476, 0.9052], ["Sr", 0.6071, 0.5374, 0.7867], ["O", 0.8306, 0.7641, 0.4404], ["O", 0.977, 0.8923, 0.6251], ["O", 0.157, 0.9136, 0.5528], ["Si", 0.8489, 0.4657, 0.859], ["O", 0.3328, 0.4907, 0.9688], ["O", 0.1191, 0.1283, 0.9858], ["O", 0.4986, 0.9613, 0.5678], ["O", 0.3625, 0.9907, 0.7318], ["O", 0.5089, 0.6283, 0.7284], ["O", 0.4446, 0.8584, 0.499], ["Sr", 0.2681, 0.4594, 0.4637], ["Sr", 0.1966, 0.1019, 0.6937], ["Si", 0.2857, 0.9755, 0.7723], ["O", 0.732, 0.9547, 0.9589], ["O", 0.7412, 0.3474, 0.6823], ["Sr", 0.64, 0.8403, 0.6125], ["Si", 0.962, 0.8364, 0.4482], ["O", 0.7471, 0.2628, 0.4391], ["Sr", 0.8162, 0.5663, 0.6508], ["O", 0.1888, 0.6799, 0.8703], ["O", 0.6565, 0.1705, 0.8084], ["O", 0.6292, 0.6148, 0.9838], ["O", 0.2891, 0.981, 0.9617], ["O", 0.3924, 0.459, 0.7942], ["Si", 0.3487, 0.8898, 0.4641], ["O", 0.708, 0.012, 0.7526], ["O", 0.2959, 0.9477, 0.88], ["O", 0.2905, 0.0745, 0.6245], ["O", 0.1229, 0.1251, 0.4081], ["O", 0.7767, 0.4728, 0.7477], ["Sr", 0.6379, 0.936, 0.8172], ["Sr", 0.5943, 0.2535, 0.8733], ["Si", 0.2711, 0.444, 0.7656], ["O", 0.9812, 0.9696, 0.6894], ["Sr", 0.8528, 0.8388, 0.7342], ["O", 0.4869, 0.4718, 0.4427], ["O", 0.905, 0.733, 0.7967], ["O", 0.4221, 0.9769, 0.433], ["O", 0.5688, 0.5877, 0.6547], ["O", 0.8569, 0.618, 0.865], ["O", 0.3748, 0.2515, 0.5793], ["O", 0.4718, 0.7598, 0.9541], ["O", 0.3085, 0.7613, 0.4422], ["O", 0.5747, 0.2127, 0.7378], ["Si", 0.3727, 0.389, 0.9357], ["O", 0.6063, 0.055, 0.5015], ["O", 0.326, 0.5909, 0.6516], ["Sr", 0.8299, 0.1183, 0.4895], ["O", 0.9701, 0.3895, 0.7104], ["O", 0.1985, 0.0961, 0.7754], ["O", 0.2098, 0.5611, 0.7435], ["O", 0.0398, 0.0851, 0.5145], ["O", 0.3087, 0.3452, 0.7314], ["Si", 0.5585, 0.9372, 0.5259], ["Sr", 0.3137, 0.8678, 0.6013], ["Sr", 0.5058, 0.9751, 0.9407], ["O", 0.7647, 0.4395, 0.9586], ["Sr", 0.5122, 0.2336, 0.4706], ["O", 0.9517, 0.1374, 0.6296], ["O", 0.8089, 0.3166, 0.5175], ["O", 0.6716, 0.7121, 0.8251], ["Sr", 0.2422, 0.7697, 0.9276], ["O", 0.5938, 0.3302, 0.5515], ["O", 0.9928, 0.8557, 0.4947], ["Si", 0.4522, 0.3708, 0.5634], ["O", 0.7585, 0.0052, 0.6511], ["O", 0.1915, 0.8659, 0.6651], ["O", 0.4478, 0.2763, 0.9596], ["Sr", 0.1039, 0.8488, 0.8377], ["O", 0.7649, 0.2189, 0.9194], ["O", 0.3659, 0.1749, 0.8564], ["Sr", 0.9917, 0.5357, 0.7696], ["O", 0.82, 0.2317, 0.7493], ["Si", 0.8446, 0.3317, 0.9341], ["Sr", 0.4005, 0.2212, 0.7852], ["Sr", 0.8495, 0.7168, 0.5429], ["O", 0.2816, 0.2903, 0.6517], ["O", 0.2222, 0.9533, 0.4792], ["O", 0.305, 0.2648, 0.4363], ["Sr", 0.1697, 0.4553, 0.6805], ["O", 0.7155, 0.5348, 0.525], ["O", 0.9071, 0.4112, 0.8997], ["O", 0.6618, 0.8284, 0.5304], ["O", 0.5315, 0.0112, 0.8727], ["O", 0.5025, 0.8124, 0.6755], ["Si", 0.1076, 0.9544, 0.5111], ["O", 0.9461, 0.9753, 0.4307], ["O", 0.9997, 0.7182, 0.6853], ["Sr", 0.5565, 0.0228, 0.6956], ["O", 0.0134, 0.816, 0.9543], ["O", 0.1406, 0.6341, 0.9854], ["O", 0.6528, 0.6187, 0.4152], ["Sr", 0.8867, 0.9908, 0.91], ["O", 0.9283, 0.4134, 0.8244], ["O", 0.9582, 0.2878, 0.9621], ["O", 0.2503, 0.3444, 0.9152], ["O", 0.6045, 0.124, 0.9907], ["O", 0.1759, 0.5828, 0.4075], ["Si", 0.8175, 0.731, 0.8352], ["Sr", 0.0244, 0.2112, 0.8089], ["Si", 0.576, 0.6921, 0.6919], ["O", 0.6007, 0.1193, 0.4079], ["Sr", 0.7286, 0.2279, 0.6245], ["Si", 0.0472, 0.8418, 0.6655], ["O", 0.0362, 0.0743, 0.8655]]}, "structure_after_r2scan": {"lattice_angstrom": [[10.88, 0.0, 0.0], [0.0, 10.88, 0.0], [0.0, 0.0, 34.432]], "sites_fractional": [["Si", 0.0193, 0.0285, 0.3903], ["Si", 0.2374, 0.2185, 0.3955], ["Si", 0.0417, 0.5048, 0.3967], ["Si", 0.2114, 0.7308, 0.4019], ["Si", 0.5004, 0.0105, 0.3919], ["Si", 0.7109, 0.2179, 0.3937], ["Si", 0.5248, 0.5291, 0.4005], ["Si", 0.7492, 0.7228, 0.3975], ["Si", 0.1345, 0.3653, 0.3551], ["Si", 0.3712, 0.1205, 0.3519], ["Si", 0.129, 0.8755, 0.3562], ["Si", 0.3773, 0.6371, 0.3601], ["Si", 0.6192, 0.3784, 0.3581], ["Si", 0.8679, 0.1283, 0.3548], ["Si", 0.6289, 0.8668, 0.3597], ["Si", 0.8895, 0.6172, 0.3579], ["Si", 0.9988, 0.2515, 0.3159], ["Si", 0.2477, 0.9958, 0.3142], ["Si", 0.0015, 0.7514, 0.3166], ["Si", 0.2582, 0.5026, 0.3178], ["Si", 0.4988, 0.2531, 0.3159], ["Si", 0.7479, 0.9952, 0.3169], ["Si", 0.5014, 0.749, 0.3172], ["Si", 0.7528, 0.4982, 0.3177], ["Si", 0.125, 0.125, 0.2765], ["Si", 0.375, 0.375, 0.2765], ["Si", 0.125, 0.625, 0.2765], ["Si", 0.375, 0.875, 0.2765], ["Si", 0.625, 0.125, 0.2765], ["Si", 0.875, 0.375, 0.2765], ["Si", 0.625, 0.625, 0.2765], ["Si", 0.875, 0.875, 0.2765], ["Si", 0.0, 0.0, 0.237], ["Si", 0.25, 0.25, 0.237], ["Si", 0.0, 0.5, 0.237], ["Si", 0.25, 0.75, 0.237], ["Si", 0.5, 0.0, 0.237], ["Si", 0.75, 0.25, 0.237], ["Si", 0.5, 0.5, 0.237], ["Si", 0.75, 0.75, 0.237], ["Si", 0.125, 0.375, 0.1975], ["Si", 0.375, 0.125, 0.1975], ["Si", 0.125, 0.875, 0.1975], ["Si", 0.375, 0.625, 0.1975], ["Si", 0.625, 0.375, 0.1975], ["Si", 0.875, 0.125, 0.1975], ["Si", 0.625, 0.875, 0.1975], ["Si", 0.875, 0.625, 0.1975], ["Si", 0.0, 0.25, 0.158], ["Si", 0.25, 0.0, 0.158], ["Si", 0.0, 0.75, 0.158], ["Si", 0.25, 0.5, 0.158], ["Si", 0.5, 0.25, 0.158], ["Si", 0.75, 0.0, 0.158], ["Si", 0.5, 0.75, 0.158], ["Si", 0.75, 0.5, 0.158], ["Si", 0.125, 0.125, 0.1185], ["Si", 0.375, 0.375, 0.1185], ["Si", 0.125, 0.625, 0.1185], ["Si", 0.375, 0.875, 0.1185], ["Si", 0.625, 0.125, 0.1185], ["Si", 0.875, 0.375, 0.1185], ["Si", 0.625, 0.625, 0.1185], ["Si", 0.875, 0.875, 0.1185], ["Si", 0.9951, 0.0012, 0.0779], ["Si", 0.2463, 0.2559, 0.0794], ["Si", 0.9975, 0.5024, 0.0771], ["Si", 0.2492, 0.7569, 0.0794], ["Si", 0.4959, 0.9983, 0.0787], ["Si", 0.7499, 0.2499, 0.0784], ["Si", 0.4972, 0.501, 0.0798], ["Si", 0.7523, 0.7495, 0.0768], ["Si", 0.1245, 0.3784, 0.0373], ["Si", 0.3662, 0.1274, 0.0411], ["Si", 0.1226, 0.8781, 0.0388], ["Si", 0.3776, 0.633, 0.0414], ["Si", 0.618, 0.3732, 0.0404], ["Si", 0.8694, 0.1246, 0.0363], ["Si", 0.6192, 0.872, 0.0382], ["Si", 0.8802, 0.6289, 0.0339], ["Si", 0.0165, 0.2334, 0.9991], ["Si", 0.2249, 0.0262, 0.0003], ["Si", 0.0299, 0.7419, 0.9939], ["Si", 0.2374, 0.5302, 0.003], ["Si", 0.5051, 0.2331, 0.0019], ["Si", 0.7152, 0.0198, 0.9988], ["Si", 0.5215, 0.72, 0.9969], ["Si", 0.7291, 0.5084, 0.002], ["O", 0.6907, 0.455, 0.8536], ["Si", 0.7189, 0.4023, 0.5435], ["O", 0.005, 0.4609, 0.4399], ["Si", 0.6885, 0.1703, 0.7562], ["O", 0.8262, 0.8678, 0.8522], ["O", 0.371, 0.4357, 0.5238], ["O", 0.0706, 0.7616, 0.4253], ["Si", 0.4363, 0.5878, 0.6175], ["Sr", 0.5085, 0.6408, 0.5149], ["Si", 0.3996, 0.0343, 0.8532], ["O", 0.4521, 0.6865, 0.5831], ["Sr", 0.2613, 0.48, 0.8545], ["O", 0.8065, 0.711, 0.5966], ["Sr", 0.0972, 0.0974, 0.5835], ["O", 0.7698, 0.4158, 0.5867], ["Sr", 0.1964, 0.1328, 0.9079], ["Si", 0.363, 0.199, 0.6219], ["Sr", 0.2991, 0.7464, 0.7124], ["Sr", 0.6313, 0.5878, 0.9112], ["O", 0.2343, 0.8434, 0.7741], ["O", 0.7029, 0.7383, 0.6869], ["Sr", 0.4937, 0.3795, 0.6857], ["O", 0.1678, 0.3886, 0.7928], ["O", 0.5006, 0.1913, 0.6407], ["Si", 0.8227, 0.3765, 0.7166], ["Si", 0.895, 0.0191, 0.6479], ["Sr", 0.7948, 0.459, 0.4577], ["O", 0.4544, 0.4497, 0.5993], ["O", 0.4047, 0.9913, 0.8061], ["O", 0.4688, 0.445, 0.9052], ["Sr", 0.6049, 0.5478, 0.7805], ["O", 0.8276, 0.7633, 0.4386], ["O", 0.9759, 0.9114, 0.6238], ["O", 0.1574, 0.8979, 0.5507], ["Si", 0.8394, 0.4733, 0.8556], ["O", 0.3279, 0.4927, 0.9669], ["O", 0.1186, 0.1288, 0.9841], ["O", 0.4954, 0.9586, 0.5659], ["O", 0.3673, 0.9967, 0.7296], ["O", 0.5018, 0.63, 0.7205], ["O", 0.437, 0.8613, 0.4966], ["Sr", 0.2538, 0.4552, 0.4621], ["Sr", 0.198, 0.1074, 0.6934], ["Si", 0.2948, 0.9758, 0.7704], ["O", 0.7327, 0.9572, 0.9571], ["O", 0.733, 0.3674, 0.6787], ["Sr", 0.6419, 0.8346, 0.6064], ["Si", 0.9618, 0.8322, 0.4455], ["O", 0.7486, 0.2585, 0.4372], ["Sr", 0.8131, 0.5748, 0.646], ["O", 0.2064, 0.6782, 0.869], ["O", 0.6481, 0.1837, 0.8019], ["O", 0.6286, 0.6133, 0.986], ["O", 0.289, 0.9794, 0.9608], ["O", 0.3942, 0.4594, 0.7891], ["Si", 0.3415, 0.8911, 0.4616], ["O", 0.7102, 0.0222, 0.7477], ["O", 0.3085, 0.9512, 0.8788], ["O", 0.2859, 0.0715, 0.623], ["O", 0.1214, 0.1259, 0.4068], ["O", 0.7812, 0.4915, 0.7439], ["Sr", 0.6464, 0.9516, 0.8135], ["Sr", 0.5953, 0.2595, 0.87], ["Si", 0.2701, 0.4424, 0.7621], ["O", 0.9612, 0.9699, 0.69], ["Sr", 0.8363, 0.824, 0.7335], ["O", 0.479, 0.4793, 0.4426], ["O", 0.9447, 0.7442, 0.7954], ["O", 0.4159, 0.9781, 0.4307], ["O", 0.5599, 0.5934, 0.6469], ["O", 0.8483, 0.6263, 0.8569], ["O", 0.3653, 0.2458, 0.5754], ["O", 0.4766, 0.757, 0.9533], ["O", 0.3036, 0.7618, 0.4404], ["O", 0.5715, 0.2172, 0.7304], ["Si", 0.3703, 0.3877, 0.9353], ["O", 0.6021, 0.0537, 0.4998], ["O", 0.3155, 0.5979, 0.6442], ["Sr", 0.8253, 0.1145, 0.4878], ["O", 0.966, 0.401, 0.705], ["O", 0.2006, 0.0912, 0.7743], ["O", 0.2085, 0.5586, 0.7395], ["O", 0.0299, 0.0707, 0.516], ["O", 0.3029, 0.3411, 0.7281], ["Si", 0.5516, 0.9354, 0.5234], ["Sr", 0.3164, 0.8606, 0.6016], ["Sr", 0.5065, 0.9734, 0.9382], ["O", 0.7615, 0.4389, 0.9603], ["Sr", 0.5104, 0.2357, 0.4698], ["O", 0.9424, 0.1497, 0.6324], ["O", 0.7972, 0.3138, 0.515], ["O", 0.7036, 0.7355, 0.8016], ["Sr", 0.2445, 0.7658, 0.9279], ["O", 0.577, 0.3337, 0.5447], ["O", 0.9934, 0.8446, 0.4921], ["Si", 0.4368, 0.3688, 0.5599], ["O", 0.748, 0.0099, 0.6463], ["O", 0.1795, 0.8766, 0.6667], ["O", 0.4419, 0.2759, 0.9602], ["Sr", 0.1218, 0.8467, 0.8351], ["O", 0.7639, 0.2279, 0.9163], ["O", 0.3693, 0.1802, 0.8532], ["Sr", 0.9961, 0.5332, 0.7689], ["O", 0.8136, 0.2472, 0.7438], ["Si", 0.8421, 0.3392, 0.9329], ["Sr", 0.4078, 0.2222, 0.7811], ["Sr", 0.8406, 0.7117, 0.5348], ["O", 0.2801, 0.29, 0.6488], ["O", 0.2147, 0.9536, 0.4769], ["O", 0.3049, 0.2637, 0.4348], ["Sr", 0.1651, 0.4566, 0.6759], ["O", 0.704, 0.533, 0.5195], ["O", 0.8897, 0.4325, 0.8991], ["O", 0.6533, 0.8245, 0.5267], ["O", 0.5399, 0.0207, 0.8703], ["O", 0.4822, 0.8146, 0.667], ["Si", 0.104, 0.9441, 0.51], ["O", 0.946, 0.9734, 0.4297], ["O", 0.9864, 0.7231, 0.6814], ["Sr", 0.5552, 0.0211, 0.6903], ["O", 0.0118, 0.8119, 0.9534], ["O", 0.1403, 0.6341, 0.9853], ["O", 0.6493, 0.6185, 0.4139], ["Sr", 0.8904, 0.9813, 0.9086], ["O", 0.9221, 0.4094, 0.8235], ["O", 0.9599, 0.2916, 0.9589], ["O", 0.2507, 0.3426, 0.9132], ["O", 0.603, 0.1237, 0.9891], ["O", 0.1741, 0.581, 0.4049], ["Si", 0.832, 0.743, 0.8266], ["Sr", 0.0322, 0.2092, 0.81], ["Si", 0.5617, 0.6978, 0.6835], ["O", 0.5978, 0.1192, 0.4063], ["Sr", 0.7222, 0.2361, 0.623], ["Si", 0.0355, 0.851, 0.6649], ["O", 0.042, 0.0695, 0.8649]]}, "definitions": "The barrier for holes is the channel's valence edge less the insulator's, and that for electrons is the insulator's conduction edge less the channel's. By our own rule, the glass's valence edge passes over one filled level for every 20 anions, which in oxides usually puts it 0.2 to 0.7 eV under the highest, and with nitrogen can put it further. Its conduction edge passes over up to as many empty levels that are spread over fewer than ten atoms.", "run_times": ["r²SCAN and HSE06 on the channel's crystal in our DFT code (8 atoms): 26 s on 16 vCPUs (Intel Xeon).", "melt, quench and vibrations of the glass with PET-MAD, 6 runs (108 atoms): 1,565 to 3,192 s each on 4 vCPUs (AMD EPYC).", "r²SCAN relaxation of the glass in our DFT code, 6 runs (108 atoms): 127 to 496 s each on 16 vCPUs (AMD EPYC, Intel Xeon).", "levels of the glass in our DFT code, once with HSE06 and twice with dielectric-dependent PBE0, 6 runs (108 atoms): 203 to 370 s each on 16 vCPUs (AMD EPYC, Intel Xeon).", "melt and quench of the insulator on the channel with PET-MAD, 10 runs (224 atoms): 616 to 2,102 s each on 16 vCPUs (AMD EPYC, Intel Xeon).", "r²SCAN relaxation of the stack in our DFT code, 10 runs (224 atoms): 123 to 232 s each on 16 vCPUs (AMD EPYC, Intel Xeon)."]}